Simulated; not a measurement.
{"formula": "Tl3Pb2CeTe6", "space_group": "C2/m", "property": "electric field gradients and quadrupole couplings", "method": {"name": "r²SCAN+rVV10", "program": "dft", "known_error": "In our tests on 74 crystals, 83 quadrupole couplings of various elements lay typically 10% from the measured ones, and within 25% four times in five, though small ones can be far off."}, "notes": ["The gradients are for atoms at rest. Vzz is the tensor's principal value of largest size. A site's number counts its element's sites in the structure's order.", "Spin–orbit coupling is left out, which can move the gradients at and beside Tl, Pb, Ce and Te. In our tests it moved some heavy elements' by next to nothing, and Bi's in Bi₂Se₃ by over half.", "We haven't compared a gradient at Tl1, Tl2 and Pb with measurement, so the known error doesn't cover it.", "The remaining notes are on the crystal's structure and ground state.", "r²SCAN leaves the 4f electron of trivalent Ce at the Fermi level, which can make an insulator a metal. A partly filled 4f shell has several states in r²SCAN, and a calculation can end in one that is up to 0.1 eV per atom above the lowest."], "caution": "Some of these results are doubtful; see the notes after them.", "structure": {"cell": {"a": 7.938, "b": 13.711, "c": 8.096, "beta": 109.18}, "sites": [["Tl", "2a", 0, 0, 0], ["Tl", "4g", 0, 0.328, 0], ["Pb", "4h", 0, 0.1643, 0.5], ["Ce", "2d", 0, 0.5, 0.5], ["Te", "4i", 0.2627, 0, 0.7379], ["Te", "8j", 0.2362, 0.3398, 0.7295]], "relaxed_in": "r²SCAN+rVV10", "starting_structure": "a calculated one from the Alexandria database"}, "values": {"sites": {"Tl1": {"Vzz_1e21_V_per_m2": 8.54, "asymmetry": 0.19}, "Tl2": {"Vzz_1e21_V_per_m2": -2.83, "asymmetry": 0.14}, "Pb": {"Vzz_1e21_V_per_m2": -2.64, "asymmetry": 0.66, "Vzz_axis": "at 46° to its shortest bond (to Te)"}, "Ce": {"Vzz_1e21_V_per_m2": null}, "Te1": {"Vzz_1e21_V_per_m2": -12.9, "asymmetry": 0.15}, "Te2": {"Vzz_1e21_V_per_m2": -12.6, "asymmetry": 0.18}}}, "ground_state": {"method": "r²SCAN+rVV10", "program": "dft", "energy_above_hull_meV_per_atom": 57, "magnetic_order": "none"}, "notes_on_the_results": {"notes": ["In 10²¹ V/m², Vzz comes out as +0.53 (asymmetry 0.88) at Ce. That isn't given as a value, since the f shell may be partly filled, and this calculation can't be relied on for which of its orbitals are filled.", "By Löwdin's projections, Pb's p orbital along the axis of Vzz holds 0.60 electrons, and the two across it 0.60 each on average. These counts move charge from anions to cations, so they compare only between sites with like neighbours, and to about 0.03 electron. In our tests an imbalance of under 0.2 electron followed the gradient poorly.", "At Tl1, Tl2, Te1 and Te2, a coarser mesh of k-points may change the gradient by up to a quarter, or by 0.04 × 10²¹ V/m² where it is small.", "Where the asymmetry is near 1, Vzz's sign and axis say little."]}, "run_times": {"this_property": ["r²SCAN+rVV10 single point with electric field gradients, 2 runs (12 atoms): 69 s (8×8×8 k-mesh) and 1.8 min (240 k-points) on 16 vCPUs.", "r²SCAN+rVV10 single point (12 atoms, 240 k-points): 2.1 min on 16 vCPUs (Intel Xeon).", "Together these used 81 vCPU-minutes."]}}